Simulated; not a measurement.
{"material": "amorphous As₂₇Se₇₃", "nominal_atomic_percent": {"As": 27.0, "Se": 73.0}, "how_its_cells_were_made": "A learned potential (a NEP) cooled 6 melts of about 100 atoms (starting temperature 1200 K) at 0.7 K/ps, under 0.3 GPa, and another, PET-MAD, annealed them. VASP, in r²SCAN+rVV10 without spin, then relaxed each glass's atoms and volume at 0 K. The melts were cooled under a load, which was chosen to bring six trial glasses near their measured densities. So fast a quench leaves more disorder than a real glass has, and the composition may really crystallise or unmix.", "cell": "Number 6 of 6. One cell's values scatter about the glass's.", "atoms_in_the_cell": {"As": 28, "Se": 75}, "structure": {"method": "A learned potential's quench, last relaxed in r²SCAN+rVV10 by our DFT code.", "cubic_cell_side_angstrom": 14.556, "positions_angstrom": {"As": [[5.12, 12.77, 10.03], [3.92, 14.12, 0.98], [2.72, 1.89, 12.77], [8.03, 5.54, 12.97], [9.86, 9.4, 0.57], [6.68, 1.61, 9.39], [2.4, 9.89, 13.87], [11.89, 9.42, 6.07], [5.36, 4.72, 2.84], [8.08, 12.71, 1.0], [12.78, 3.59, 8.36], [0.22, 2.76, 3.44], [8.08, 10.71, 10.75], [9.83, 7.59, 3.63], [9.75, 12.51, 11.52], [0.77, 9.49, 3.16], [13.82, 4.05, 11.54], [8.64, 14.45, 3.65], [11.65, 0.46, 9.79], [14.31, 13.58, 6.05], [13.4, 6.97, 14.13], [11.15, 2.11, 3.67], [0.79, 9.24, 7.1], [4.05, 7.98, 1.87], [5.77, 13.82, 6.18], [1.04, 12.36, 0.39], [14.01, 14.34, 12.36], [10.62, 12.72, 6.56]], "Se": [[1.67, 7.36, 5.93], [8.44, 9.5, 4.06], [3.89, 10.6, 6.95], [9.38, 8.74, 10.48], [10.66, 2.47, 8.93], [6.83, 6.17, 4.14], [3.17, 9.76, 3.19], [9.43, 2.96, 2.17], [10.89, 7.25, 5.75], [11.3, 12.14, 4.28], [8.23, 0.21, 14.22], [10.02, 1.56, 0.32], [0.34, 10.67, 5.18], [0.33, 1.84, 13.3], [11.74, 11.43, 10.72], [0.74, 3.98, 1.46], [13.03, 4.04, 0.88], [6.61, 12.66, 8.13], [5.83, 3.01, 5.73], [2.39, 3.19, 4.34], [9.45, 13.95, 9.59], [9.1, 4.08, 11.37], [5.34, 5.25, 0.51], [3.91, 9.66, 11.68], [1.61, 11.82, 10.06], [6.77, 1.39, 3.01], [3.77, 1.9, 0.39], [13.41, 13.28, 14.42], [9.71, 1.2, 5.38], [1.42, 5.07, 11.19], [2.72, 1.17, 5.51], [4.47, 3.99, 7.42], [11.43, 9.07, 2.41], [3.36, 6.01, 3.1], [13.17, 8.64, 7.95], [2.31, 9.63, 9.73], [6.94, 8.8, 7.68], [9.88, 5.86, 14.49], [5.2, 8.83, 6.09], [12.88, 12.43, 7.53], [0.36, 9.66, 12.58], [14.14, 2.29, 9.89], [7.7, 4.4, 5.48], [1.87, 13.75, 2.21], [13.4, 9.39, 14.38], [3.04, 13.35, 8.94], [6.68, 6.73, 8.76], [2.42, 13.16, 13.22], [4.05, 12.28, 5.36], [12.98, 13.71, 3.98], [11.38, 6.47, 12.75], [6.91, 3.74, 10.47], [11.33, 9.36, 11.75], [1.41, 1.67, 7.41], [5.84, 0.21, 11.19], [7.58, 12.76, 4.96], [12.94, 5.54, 9.78], [4.38, 2.29, 9.06], [2.34, 7.66, 0.18], [2.75, 4.33, 12.98], [4.37, 7.32, 11.82], [13.83, 1.36, 6.42], [13.81, 4.43, 4.96], [9.96, 10.46, 7.09], [7.35, 10.03, 12.98], [11.73, 0.67, 12.23], [4.49, 6.65, 9.59], [12.52, 6.26, 1.67], [7.01, 3.81, 14.27], [7.75, 9.26, 1.84], [11.43, 4.23, 4.77], [0.28, 7.29, 4.04], [4.75, 0.22, 3.31], [6.36, 11.93, 13.91], [10.15, 11.81, 0.28]]}}, "density": {"method": "The volume that VASP's r²SCAN+rVV10 gave after the learned potential's quench.", "known_error": "It was about 4% under the measured density in 32 chalcogenide glasses and films.", "g_per_cm3": 4.32}, "thermal_conductivity": {"method": "Calculated by the harmonic theory of Allen and Feldman, in r²SCAN+rVV10 without spin, by our plane-wave PAW DFT code. That relaxed the cell's atoms again at its volume, to 0.003 eV/Å, and found its force constants by perturbation theory, at 300 eV and Γ. They were interpolated to 4×4×4 wavevectors, with the long-ranged forces of the Born charges. A mode's diffusivity sums its couplings to the others by the heat flux, and we gave that sum's delta function a Gaussian's standard deviation of 0.35 meV, which is four spacings of the lower half of the modes. The modes have Bose–Einstein statistics, and the structure is frozen at every temperature. Anharmonicity, the long free paths of sound waves, any electrons' heat and a film's interfaces are left out.", "known_error": "It usually reads low, and it failed its check on changes. For about 35 chalcogenide glasses and films at room temperature, it gave a median of about 0.75 of the measured value, and 0.6 to 1.15 for eight in ten. Most bulk selenides read about 0.7, as did Ge₂Sb₂Te₅, the best-measured film, while one laboratory's films and two Te-rich glasses mostly read high. It followed the changes among bulk Ge–Ga–Se glasses, but among like tellurides it did worse than assuming none. Other temperatures are unchecked, and many such glasses soften or crystallise below 600 K.", "cautions": ["Some of these results are doubtful; see the notes after them."], "at_300_k_w_per_m_k": 0.136, "along_x_y_and_z_at_300_k_w_per_m_k": [0.138, 0.139, 0.133], "by_temperature_w_per_m_k": {"100 K": 0.124, "150 K": 0.131, "200 K": 0.134, "250 K": 0.135, "300 K": 0.136, "400 K": 0.137, "500 K": 0.138, "600 K": 0.138}, "notes_on_the_results": {"cautions": ["In this cell, some interpolated modes away from Γ are imaginary, and are left out."]}}, "dielectric_response": {"method": "Perturbation theory in r²SCAN+rVV10 by our DFT code, on one shifted k-point, with the ions' part from the harmonic modes at Γ. One soft mode can dominate that part in a cell.", "known_error": "These weren't checked against measurements, and defect levels in a quenched cell's gap can inflate them. In 99 chalcogenide cells the electronic constant was a median 6% above that of a method in VASP, and the static one 9%. In this cell, the program warned that the k-points may be too few for this response.", "electronic_dielectric_constant": 7.9, "static_dielectric_constant": 11.6, "mean_born_charges_e": {"As": 1.65, "Se": -0.62}}, "run_times": ["r²SCAN+rVV10 relaxation, perturbation theory with a field and Allen–Feldman sums in our DFT code (103 atoms): 1,187 s on 16 vCPUs (AMD EPYC)."]}